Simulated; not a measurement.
{"formula": "MgRuTeO6", "space_group": "P4_2nm", "property": "magnetic ground state among collinear orders", "method": {"name": "r²SCAN", "program": "dft", "known_error": "On insulators without a U in our tests, it told rightly whether a magnet has a net moment or is an antiferromagnet in 124 of 135, missed measured ordered moments by 0.4 μB on average, and gave an order to 9 of 22 that really have none. Its competing phases and elements may have used one too. Put on one zero, their energies agreed within 0.13 meV per atom in nine of ten, but about one magnetic run in fifty ended in another state."}, "notes": ["The moments are spins alone, and a site's is that within a sphere whose radius is about 0.4 of its atom's shortest bond. That holds only a third to three quarters of a 4d or 5d ion's spin.", "A label such as O1 counts that element's sites, in the structure's order.", "The values with spin–orbit coupling rest on a further run, with no atom moved and the spins started along c. All the others leave it out.", "The magnetic orders were compared without spin–orbit coupling, which is strong on Ru, and can change which is lowest."], "caution": "Some of these results are doubtful; see the notes after them.", "values": {"magnetic_order": "antiferromagnetic", "kind_of_order_is_decided_in_this_method": true, "net_moment_μB_per_formula_unit": 0.0, "site_moments_μB": {"Ru": [1.14, -1.14], "O1": [0.07, -0.07], "O2": [0.08, -0.08], "O3": [0.03, -0.03]}, "with_spin_orbit": {"sizes_of_spin_moments_μB": {"Ru": 1.14}}, "without_it_on_the_same_k_points": {"sizes_of_spin_moments_μB": {"Ru": 1.14}}, "list_of_orders": [{"order": "the ground state's order (spins opposed in all of the Ru–Ru pairs at 4.60 Å and half at 5.65 Å)", "energy_meV_per_magnetic_atom": -13.1}, {"order": "spins opposed in half of the Ru–Ru pairs at 4.60 Å and half at 5.65 Å", "energy_meV_per_magnetic_atom": -10.2}, {"order": "spins opposed in none of the Ru–Ru pairs at 4.60 Å and all at 5.65 Å", "energy_meV_per_magnetic_atom": -7.1}, {"order": "spins opposed in none of the Ru–Ru pairs at 4.60 Å and half at 5.65 Å", "energy_meV_per_magnetic_atom": -3.6}, {"order": "parallel spins", "energy_meV_per_magnetic_atom": 0}]}, "structure": {"cell": {"a": 4.596, "c": 9.228}, "sites": [["Mg", "2a", 0, 0, 0], ["Ru", "2a", 0, 0, 0.3329], ["Te", "2a", 0, 0, 0.6661], ["O", "4c", 0.189, 0.189, 0.4996], ["O", "4c", 0.1971, 0.1971, 0.8248], ["O", "4c", 0.202, 0.202, 0.1661]], "relaxed_in": "r²SCAN", "starting_structure": "a calculated one from the Alexandria database"}, "ground_state": {"method": "r²SCAN", "program": "dft", "energy_above_hull_meV_per_atom": 0}, "notes_on_the_results": {"notes": ["By their coarse meshes of k-points, the list's energies can be several meV off.", "Spins are opposed in all of the Ru–Ru pairs at 4.60 Å and in half at 5.64 Å. The spins form (111) layers 1.5 Å apart, two up and two down.", "This is the lowest state found from eight collinear starts. The list's distances and energies, per Ru, are from rougher runs with fewer k-points, on the structure relaxed from parallel spins. With the two compared states relaxed and with the full k-points, this state lies 13.2 meV per Ru below parallel spins. The list leaves out the state without moments, which lies at +632.", "Without a U, the gap in r²SCAN of a compound with moments on an open d shell can be several times too narrow."]}}